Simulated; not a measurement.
{"formula": "Ag(O2)F2", "space_group": "C2/m", "property": "altermagnetism and spin splitting", "method": {"name": "r²SCAN+rVV10", "program": "dft", "known_error": "Its classing of a given order agreed with a second analysis for all 137 antiferromagnets in our tests, so it is as sure as the calculated order and structure."}, "notes": ["The remaining notes are on the crystal's structure and ground state.", "Without a U, the gap in r²SCAN+rVV10 of a compound with moments on an open d shell can be several times too narrow.", "r²SCAN+rVV10 can choose the wrong magnetic order, or give one to a crystal that really has none."], "caution": "The crystal's structure or ground state is in some doubt; see the notes after the results.", "structure": {"cell": {"a": 6.828, "b": 3.283, "c": 6.555, "beta": 88.46}, "sites": [["Ag", "2a", 0, 0, 0], ["O", "4i", 0.0723, 0, 0.5507], ["F", "4i", 0.3624, 0, 0.8627]], "relaxed_in": "r²SCAN+rVV10", "starting_structure": "a calculated one from the Alexandria database"}, "values": {"is_altermagnet": false, "largest_spin_moment_within_a_sphere_μB": 0.56}, "ground_state": {"method": "r²SCAN+rVV10", "program": "dft", "energy_above_hull_meV_per_atom": 58, "magnetic_order": "antiferromagnetic"}, "notes_on_the_results": {"notes": ["In the calculated order, spins are opposed in all of the Ag–Ag pairs at 3.28 Å and in half at 3.79 Å. The real crystal's pattern can be another.", "It isn't an altermagnet, since a translation takes one spin's atoms to the other's, which makes the two spins' bands the same at every k-point. None of the orders that were searched is one.", "The remaining notes are on the crystal's structure and ground state.", "In its magnetic order, a distortion strains the crystal by up to 0.5% and shifts atoms by up to 0.02 Å, which is averaged out in the structure that is given."]}}